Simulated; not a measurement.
{"formula": "Rb3AlF6", "space_group": "C2/m", "property": "band gap", "method": {"name": "HSE06, without phonons or spin–orbit coupling, but for the values that name the coupling", "program": "dft"}, "notes": ["Coordinates of k are in the reciprocal axes of the conventional cell.", "The remaining notes are on the crystal's structure and ground state.", "The crystal lies 9 meV per atom above another structure of this formula, one from OQMD in space group I4/m."], "values": {"band_gap_eV": 8.52, "gap_type": "indirect", "valence_top_at": "zone-boundary point k = (0, 0, 0.5)", "conduction_bottom_at": "Γ", "least_direct_gap_eV": 8.62, "least_direct_gap_at": "Γ", "band_gap_with_spin_orbit_eV": 8.52}, "structure": {"cell": {"a": 10.717, "b": 6.159, "c": 6.374, "beta": 124.48}, "sites": [["Rb", "2a", 0, 0, 0], ["Rb", "4i", 0.2443, 0, 0.7396], ["Al", "2d", 0, 0.5, 0.5], ["F", "4i", 0.3011, 0, 0.2358], ["F", "8j", 0.0379, 0.2915, 0.3412]], "relaxed_in": "r²SCAN", "starting_structure": "a calculated one from the Alexandria database"}, "ground_state": {"method": "r²SCAN", "program": "dft", "energy_above_hull_meV_per_atom": 9, "band_gap_eV": 7.23, "magnetic_order": "none"}, "notes_on_the_results": {"notes": ["Spin–orbit coupling doesn't change the gap in r²SCAN on this structure, and so is taken not to change HSE06's.", "The remaining notes are on the crystal's structure and ground state.", "The crystal's relaxation began in space group P2_1/c with 20 atoms in the primitive cell, and ended within 0.03 Å of the higher symmetry of space group C2/m."], "on_the_method": {"known_error": "In our tests on 19 halides to which it gave over 6 eV, HSE06 was 2 eV narrower than the measured gap on average."}}, "run_times": {"this_property": ["HSE06 single point with band energies (10 atoms, 3×3×3 k-mesh, bands at 5 k-points): 8 s on 16 vCPUs (Intel Xeon).", "r²SCAN+SOC single point with band energies (10 atoms, 48 k-points, with a search for the band edges over many further k-points): 9 s on 16 vCPUs (Intel Xeon).", "Together these used 4.5 vCPU-minutes.", "Of these, the runs added for a study of the band edges with spin–orbit coupling (methods run: r²SCAN+SOC) used 2.4 vCPU-minutes.", "A calculation may also rest on runs that weren't added for it."]}}